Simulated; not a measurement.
{"formula": "CsGdSiS4", "space_group": "P2_12_12_1", "property": "lattice thermal conductivity", "of": {"temperature_K": 300}, "method": {"name": "the phonons' Boltzmann equation with three-phonon, four-phonon and isotope scattering but none by spins, and wave-like tunnelling between branches, on forces from r²SCAN+rVV10", "program": "The DFT code, phono3py 4.13 and FourPhonon 1.3, with our own scripts for the force constants", "known_error": "In our test of r²SCAN near 300 K on 44 crystals that are bonded in three dimensions, it lay typically 13% above single crystals' measured values and 50% above polycrystals', and one in ten was off by a factor of 2. None of those was a metal or a magnet, or held hydrogen."}, "notes": ["The conductivity is a mean over directions, for the perfect lattice as it is at 0 K, whether or not that survives to this temperature.", "The force constants were fitted to the forces in 70 randomly displaced supercells, with Born charges found by perturbation theory with PBEsol, on the crystal as relaxed in that.", "The forces are those of the antiferromagnetic state that was calculated, at 0 K. Heat that the spins carry is left out, and so is their scattering of phonons. That scattering would lower the lattice's part, above all where the spins are disordered. In our test at 300 K, MnF₂, MnO and MnTe, and NiO and Fe₂O₃ with a U, came out at 0.7 to 1.4 times their measured conductivities, but Cr₂O₃ at 3.4 times.", "The strongest bonds set the cubic forces' share, which says little of a loosely held atom.", "The carriers' medians are weighted by the heat that each mode carries, and that of the free path needn't be the product of the other two. These medians follow whichever modes still carry the heat, so more scattering can raise them.", "The carriers' speed along a direction is only its part that way, and the figures that name no direction are of the mean.", "Branches are counted from the lowest at each wavevector.", "The phonons' mesh has 189 wavevectors, and a listed mode's share of the heat is that of all its equivalent wavevectors together. The modes nearest Γ also stand for the longer waves that the mesh misses, so their shares, and those of the lowest frequencies, depend on the mesh.", "Tunnelling between branches is in the conductivity, and is left out of the shares of the heat and of the medians.", "An element's sites are numbered in the order in which the structure lists them.", "The heat capacity and the diffusivity too are the vibrations' alone.", "Wavevectors q are in the reciprocal axes of the conventional cell.", "The remaining notes are on the crystal's structure and ground state.", "The gap in r²SCAN+rVV10 is typically 20 to 30% too narrow, by our tests.", "r²SCAN+rVV10 can choose the wrong magnetic order, or give one to a crystal that really has none."], "caution": "The crystal's structure or ground state is in some doubt; see the notes after the results.", "values": {"conductivity_W_per_m_K": 1.0, "conductivity_by_axis_W_per_m_K": {"a": 0.99, "b": 1.5, "c": 0.53}, "isotopically_pure_conductivity_W_per_m_K": 1.0, "conductivity_in_100_nm_grains_W_per_m_K": 0.83, "conductivity_by_axis_within_one_100_nm_grain_W_per_m_K": {"a": 0.81, "b": 1.3, "c": 0.41}, "frequency_below_which_heat_is_carried_in_100_nm_grains_cm-1": {"50%": 43, "90%": 148}, "percent_of_heat_by_the_lowest_three_branches_in_100_nm_grains": 29, "lattice_thermal_diffusivity_mm2_per_s": 0.74, "isochoric_heat_capacity_MJ_per_m3_K": 1.38, "heat_carriers": {"median_free_path_nm": 14, "median_speed_km_per_s": 1.6, "median_lifetime_ps": 8.7, "percent_of_heat_capacity_that_carries_half_the_heat": 1.3}, "heat_carriers_along_the_best_direction": {"median_speed_km_per_s": 1.2, "median_lifetime_ps": 7.9, "percent_of_heat_capacity_that_carries_half_the_heat": 1.2}, "heat_carriers_along_the_worst_direction": {"median_speed_km_per_s": 1.2, "median_lifetime_ps": 14, "percent_of_heat_capacity_that_carries_half_the_heat": 0.23}, "frequency_below_which_heat_is_carried_cm-1": {"50%": 36, "90%": 116}, "percent_of_heat_by_frequency_cm-1": {"0 to 25": 29, "25 to 50": 40, "50 to 75": 19, "75 to 100": 2, "100 to 125": 2, "125 to 150": 2, "150 to 175": 1, "175 to 200": 1, "200 to 225": 0, "over 225": 5}, "percent_of_heat_by_branch": {"1": 13, "2": 16, "3": 6, "4": 9, "5": 13, "6": 6, "7 to 84": 37}, "modes_that_carry_the_most_heat": [{"branch": 4, "at": "q = (0, 1/7, 0)", "equivalent_wavevectors": 2, "frequency_cm-1": 29, "speed_km_per_s": 3.4, "lifetime_ps": 22, "percent_of_heat": 3.6}, {"branch": 5, "at": "q = (1/9, 1/7, 1/3)", "equivalent_wavevectors": 8, "frequency_cm-1": 36, "speed_km_per_s": 2.5, "lifetime_ps": 12, "percent_of_heat": 2.8}, {"branch": 1, "at": "q = (0, 1/7, 0)", "equivalent_wavevectors": 2, "frequency_cm-1": 13, "speed_km_per_s": 2.0, "lifetime_ps": 45, "percent_of_heat": 2.4}, {"branch": 2, "at": "q = (1/9, 0, 0)", "equivalent_wavevectors": 2, "frequency_cm-1": 12, "speed_km_per_s": 2.0, "lifetime_ps": 58, "percent_of_heat": 2.3}, {"branch": 2, "at": "q = (1/9, 0, 1/3)", "equivalent_wavevectors": 4, "frequency_cm-1": 18, "speed_km_per_s": 1.9, "lifetime_ps": 29, "percent_of_heat": 2.1}, {"branch": 2, "at": "q = (0, 0, 1/3)", "equivalent_wavevectors": 2, "frequency_cm-1": 11, "speed_km_per_s": 1.6, "lifetime_ps": 63, "percent_of_heat": 2.1}, {"branch": 2, "at": "q = (1/9, 1/7, 1/3)", "equivalent_wavevectors": 8, "frequency_cm-1": 23, "speed_km_per_s": 1.9, "lifetime_ps": 14, "percent_of_heat": 2.0}, {"branch": 3, "at": "q = (1/9, 0, 0)", "equivalent_wavevectors": 2, "frequency_cm-1": 20, "speed_km_per_s": 2.8, "lifetime_ps": 24, "percent_of_heat": 1.9}], "heat_capacity_weighted_anharmonic_linewidth_percent_of_frequency": 2.0, "cubic_forces_at_classical_thermal_displacements_percent_of_harmonic": 17, "four_phonon_percent_of_heat_carrying_phonons_scattering": 10, "tunnelling_percent_of_conductivity": 10}, "structure": {"cell": {"a": 6.348, "b": 6.689, "c": 17.59}, "sites": [["Cs", "4a", -0.0025, 0.01, 0.032], ["Gd", "4a", 0.2076, 0.5178, 0.7279], ["Si", "4a", 0.2106, 0.0193, 0.3343], ["S", "4a", 0.0531, 0.515, 0.0939], ["S", "4a", 0.0682, 0.748, 0.8553], ["S", "4a", 0.1052, 0.2457, 0.8465], ["S", "4a", 0.1134, 0.0696, 0.2205]], "relaxed_in": "r²SCAN+rVV10", "starting_structure": "a measured one from the Crystallography Open Database"}, "ground_state": {"method": "r²SCAN+rVV10", "program": "dft", "energy_above_hull_meV_per_atom": 0, "magnetic_order": "antiferromagnetic", "kind_of_order_is_decided_in_this_method": false}, "notes_on_the_results": {"notes": ["The conductivity would be 14% higher without four-phonon scattering, and 2% lower in the relaxation-time approximation.", "Our own correction for the longest sound waves, which phono3py's mesh samples poorly, gives 12% of the conductivity.", "The grains' walls are taken to scatter every phonon. The conductivity in grains includes 0.10 W/(m K) of tunnelling, which was calculated again with the walls' scattering added to the modes' widths. The values by axis within one grain include tunnelling.", "Tunnelling isn't calculated again for the mean values without four-phonon scattering and with one isotope of each element, but is held at 0.10 W/(m K).", "By the fitted force constants, the lowest optical mode at Γ is 21 cm⁻¹, moving the atoms mostly along a, with 52% of its kinetic energy on Gd and 39% on S (10% on S4); and the lowest mode of the waves that double the cell, at q = (0, 0, 1/2), is 13 cm⁻¹, moving the atoms mostly along a, with 38% of its kinetic energy on Gd, 31% on S and 24% on Cs. Under 40 cm⁻¹ the fit can be off by tens of cm⁻¹, and can hide a weak instability. A mode can be low because its atoms are heavy, so these shares needn't show which atom is held most loosely.", "A separate calculation of its harmonic spectrum, by frozen waves, found no imaginary mode at its own wavevectors.", "The remaining notes are on the crystal's structure and ground state.", "Learned potentials relaxed some other structures of this formula and put them higher, and DFT didn't calculate them, so one may still be lower.", "The magnetic order is undecided, since the lowest states are too close to rank with confidence.", "The gap depends on the order: in r²SCAN+rVV10 and on the same k-points, another state, with a net moment of 3.5 μB per formula unit, has a gap that is 0.07 eV narrower."]}, "run_times": {"this_property": ["Drawing of randomly displaced supercells: 3 s on 4 vCPUs (AMD EPYC).", "r²SCAN+rVV10 single point, 74 runs (spin-polarised): from 30 s (84 atoms, 3 k-points) to 3.0 min (140 atoms, 8 k-points) on 16 vCPUs, summing to 90 min.", "PBEsol single point (28 atoms, 12 k-points, spin-polarised): 38 s on 4 vCPUs (AMD EPYC).", "PBEsol single point (28 atoms, 60 k-points, spin-polarised): 41 s on 16 vCPUs (AMD EPYC).", "PBEsol relaxation (28 atoms, 12 k-points, spin-polarised, 6 steps): 29 s on 16 vCPUs (AMD EPYC).", "PBEsol single point with band energies, 3 runs (28 atoms, 60 k-points, spin-polarised): from 51 s (bands at 10 k-points) to 76 s (bands at 46 k-points) on 16 vCPUs (AMD EPYC), summing to 3.1 min.", "PBEsol DFPT permittivity and Born charges with their ground state (28 atoms, 24 k-points, further k-points of its own for the field's response, spin-polarised): 4.5 min on 16 vCPUs (AMD EPYC).", "phono3py and FourPhonon, phonon Boltzmann transport with three-phonon scattering and randomly sampled four-phonon processes, after a fit of force constants to given forces (28 atoms, 189 three-phonon q-points): 11 min on 16 vCPUs (AMD EPYC).", "Together these used 29 vCPU-hours."]}}